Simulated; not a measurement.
{"formula": "MgPdPtGa", "space_group": "F-43m", "property": "orbital make-up of the electronic states", "method": {"name": "r²SCAN, with Löwdin's projections of the states", "program": "our DFT code", "known_error": "In our tests on 61 crystals, our DFT code and VASP agreed within 0.05 eV on a centre and 1 point on a share nine times in ten, but another choice of orbitals often changes a share by 10 to 60% of itself, and typically moves a centre by 0.1 eV, or by 0.3 for an early metal's d and 0.7 for a metal's p."}, "notes": ["Our DFT code projects the states on free atoms' orbitals, made orthogonal by Löwdin's method, and our own script averages over energy, so counts and shares are approximate.", "A shell's centre is the mean energy of the middle 80% of its filled states, over all its element's atoms, and its marks are the means around their 10% and 90% points. Its count includes its share of the bonds, so a formally empty shell has one too.", "Energies are from the Fermi level, and states are counted down to −12 eV, or −17 for Ga 4s and Ga 4p. A shell may have gaps between its marks, so its centre is a mean and needn't be a level. Weight in a distant band can pull a mark far out, and the centre too.", "Densities of states are of both spins, and are converged to about 5%, except beside narrow peaks and in dips. Those at the Fermi level are averaged over about 0.1 eV, so beside a steep edge they take in its tail.", "The rest of the states lies in shells that aren't named, such as most elements' outer s, or in no orbital, as between the atoms. Most metals' empty p shells aren't projected on, so their neighbours' counts and shares take in part of that weight.", "These states are calculated without spin–orbit coupling, which would split Pt 5d."], "values": {"filled_shells": {"Pd 4d": {"electrons_per_atom": 9.5, "centre_eV": -3.47, "lower_mark_eV": -5.2, "upper_mark_eV": -2.0}, "Pt 5d": {"electrons_per_atom": 9.2, "centre_eV": -3.69, "lower_mark_eV": -5.3, "upper_mark_eV": -2.1}, "Ga 4s": {"electrons_per_atom": 1.3, "centre_eV": -7.49, "lower_mark_eV": -9.4, "upper_mark_eV": -2.1}, "Ga 4p": {"electrons_per_atom": 2.6, "centre_eV": -4.05, "lower_mark_eV": -6.7, "upper_mark_eV": -0.6}}, "states_at_the_fermi_level_per_eV_per_atom": 0.38, "mean_states_per_eV_per_atom_in_ranges_from_the_fermi_level": {"−1.5 to 0 eV": 0.31, "−0.3 to 0 eV": 0.41, "0 to 0.3 eV": 0.35, "0 to 1.5 eV": 0.29}, "shares_at_the_fermi_level_percent": {"Ga 4p": 32, "Pt 5d": 22, "Pd 4d": 20, "Ga 4s": 6, "the rest": 21}, "states_at_the_fermi_level_per_eV_per_atom_of_its_element": {"Pd 4d": 0.29, "Pt 5d": 0.33, "Ga 4s": 0.085, "Ga 4p": 0.48}}, "structure": {"cell": {"a": 6.204}, "sites": [["Mg", "4a", 0, 0, 0], ["Pd", "4c", 0.25, 0.25, 0.25], ["Pt", "4d", 0.75, 0.75, 0.75], ["Ga", "4b", 0.5, 0.5, 0.5]], "relaxed_in": "r²SCAN", "starting_structure": "a calculated one from the Alexandria database"}, "ground_state": {"method": "r²SCAN", "program": "our DFT code", "energy_above_hull_meV_per_atom": 25, "magnetic_order": "none"}, "notes_on_the_results": {"notes": ["Within 1.5 eV of the Fermi level the density of states, per eV and atom and averaged over about 0.1 eV, is highest (0.45) at −0.45 eV. Within 1.5 eV of the Fermi level it is lowest (0.14) at −1.10 eV."]}, "run_times": {"this_property": ["Our DFT code, r²SCAN single point with density of states (4 atoms, 10×10×10 k-mesh, 18×18×18 k-mesh for the density of states): 14 s on 4 vCPUs (AMD EPYC)."]}}